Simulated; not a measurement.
{"formula": "Ag2Mo3Te3O16", "space_group": "C2", "property": "Seebeck coefficient against doping and temperature", "of": {"carriers": "holes"}, "method": {"name": "Boltzmann equation at a constant relaxation time, on r²SCAN's bands with spin–orbit coupling", "program": "The DFT code and BoltzTraP2 26.3.1", "known_error": "In our only tests with gaps over 1 eV in r²SCAN, on three oxides and TiCoSb, whose gaps reach 2.2 eV, it fell short of all 14 measured coefficients, typically by a third."}, "notes": ["BoltzTraP2 interpolated the bands from 88 k-points that symmetry leaves distinct, and misses further points near the edges by about 1 meV.", "Each mass is that of one parabolic band with as many holes and the same conductivity or Seebeck coefficient.", "The values without an axis are for grains of all orientations side by side. In so low a symmetry the axes are the conductivity's principal ones, which are found anew at each doping and temperature.", "While one sign of carrier conducts, the coefficient depends on how the relaxation time changes with energy, and not on its length. The second set of values has scattering in proportion to the density of states, which in doped crystals missed measurements by more, nearly always falling short, and sometimes had the wrong sign.", "The highest power factor is sought among the dopings of 10¹⁷ to 10²¹ per cm³ that give the coefficient the carriers' own sign, and leave the Fermi level within 0.5 eV of the gap.", "Doping only moves the Fermi level in the static crystal's bands, which is crude at 10²¹ per cm³. Phonon drag and polarons are left out, and whether the crystal can be so doped or so heated isn't calculated.", "The remaining notes are on the crystal's structure and ground state.", "r²SCAN puts Cu's and Ag's filled d levels too high, so such a compound's gap is typically 0.8 to 1.5 eV too narrow, and can close."], "caution": "Some of these results are doubtful; see the notes after them.", "values": {"net_doping_per_cm3": [1e+18, 1e+19, 1e+20, 1e+21], "seebeck_coefficient_microvolt_per_K": {"300 K": [686, 487, 290, 102], "600 K": [750, 552, 354, 156], "900 K": [778, 580, 381, 181]}, "seebeck_coefficient_with_scattering_by_density_of_states_microvolt_per_K": {"300 K": [623, 425, 229, 49], "600 K": [712, 514, 316, 122], "900 K": [752, 554, 355, 157]}, "seebeck_coefficient_by_axis_microvolt_per_K": {"best conducting": {"300 K": [682, 483, 286, 95], "600 K": [746, 547, 349, 151], "900 K": [776, 577, 379, 179]}, "second": {"300 K": [688, 489, 292, 102], "600 K": [739, 540, 342, 138], "900 K": [761, 563, 364, 160]}, "third": {"300 K": [692, 494, 298, 122], "600 K": [790, 592, 394, 204], "900 K": [816, 617, 419, 219]}}, "conductivity_over_relaxation_time_1e18_per_ohm_m_s": {"300 K": [0.0028, 0.028, 0.27, 1.8], "600 K": [0.0013, 0.013, 0.13, 1.0], "900 K": [0.00084, 0.0083, 0.082, 0.72]}, "conductivity_over_relaxation_time_by_axis_1e18_per_ohm_m_s": {"best conducting": {"300 K": [0.0038, 0.038, 0.37, 2.5], "600 K": [0.0017, 0.017, 0.17, 1.3], "900 K": [0.0011, 0.011, 0.11, 0.92]}, "second": {"300 K": [0.0034, 0.034, 0.32, 2.3], "600 K": [0.0015, 0.015, 0.15, 1.2], "900 K": [0.00092, 0.0091, 0.09, 0.76]}, "third": {"300 K": [0.0011, 0.011, 0.11, 0.75], "600 K": [0.00064, 0.0064, 0.063, 0.56], "900 K": [0.0005, 0.005, 0.05, 0.46]}}, "fermi_level_below_the_valence_band_top_eV": {"300 K": [-0.15, -0.1, -0.03, 0.04], "600 K": [-0.37, -0.26, -0.14, -0.01], "900 K": [-0.61, -0.43, -0.25, -0.06]}, "conductivity_mass_in_electron_masses": {"300 K": [10, 10, 11, 15], "600 K": [22, 22, 22, 27], "900 K": [34, 34, 34, 39]}, "seebeck_mass_in_electron_masses": {"300 K": [4.4, 4.4, 4.4, 3.7], "600 K": [3.7, 3.7, 3.6, 3.2], "900 K": [3.0, 3.0, 3.0, 2.7]}, "highest_power_factor_over_relaxation_time_1e10_W_per_m_K2_s": {"300 K": 2.9, "600 K": 2.7, "900 K": 2.4}, "doping_at_that_power_factor_per_cm3": {"300 K": 3e+20, "600 K": 6e+20, "900 K": 8e+20}, "seebeck_coefficient_at_that_power_factor_microvolt_per_K": {"300 K": 191, "600 K": 198, "900 K": 201}, "gap_of_these_bands_eV": 2.12}, "structure": {"cell": {"a": 10.342, "b": 11.291, "c": 7.426, "beta": 127.8}, "sites": [["Ag", "2a", 0, 0, 0], ["Ag", "2b", 0, 0.4382, 0.5], ["Mo", "2a", 0, 0.5311, 0], ["Mo", "4c", 0.2258, 0.6935, 0.4706], ["Te", "2b", 0, 0.942, 0.5], ["Te", "4c", 0.2256, 0.7764, 1.0007], ["O", "4c", 0.0297, 0.6843, 0.8385], ["O", "4c", 0.0547, 0.4366, 0.8721], ["O", "4c", 0.0649, 0.2036, 0.3521], ["O", "4c", 0.1077, 0.9186, 0.8387], ["O", "4c", 0.161, 0.8304, 0.5577], ["O", "4c", 0.1973, 0.5911, 0.6166], ["O", "4c", 0.2141, 0.5794, 0.2598], ["O", "4c", 0.2323, 0.8232, 0.246]], "relaxed_in": "r²SCAN", "starting_structure": "a measured one from the Crystallography Open Database"}, "ground_state": {"method": "r²SCAN", "program": "dft", "energy_above_hull_meV_per_atom": 8, "magnetic_order": "none"}, "notes_on_the_results": {"notes": ["The holes are so heavy that they may hop rather than move in bands, which the calculation assumes.", "The bands have a gap of 2.12 eV, against a gap of 2.18 eV without spin–orbit coupling.", "Within 0.3 eV of their top, the valence bands have maxima at the zone-boundary point k = (0, 1, 0) (one valley) and at the zone-boundary point k = (0, 0, 0.5) (one valley, 0.15 eV lower). Here k is in the reciprocal axes of the conventional cell. Valleys with a barrier of under 15 meV between them count as one."]}, "run_times": {"this_property": ["r²SCAN+SOC single point with band energies, 2 runs (24 atoms, 3×3×3 k-mesh): 46 s (bands at 39 k-points) and 1.8 min (bands at 89 k-points) on 16 vCPUs (AMD EPYC).", "BoltzTraP2, band interpolation and Boltzmann transport (24 atoms, 36 bands, 88 irreducible k-points): 8 s on 4 vCPUs (Intel Xeon).", "BoltzTraP2, band interpolation and search for valleys (24 atoms, 36 bands, 88 irreducible k-points): 2 s on 4 vCPUs (Intel Xeon).", "Together these used 42 vCPU-minutes."]}}